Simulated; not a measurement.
{"formula": "NiPd2Zn3", "space_group": "P4/mmm", "property": "electron–phonon coupling and superconductivity", "method": {"name": "Harmonic phonons and their coupling to the electrons by linear response in r²SCAN, without spin–orbit coupling, and then the isotropic Eliashberg equations, with an assumed μ* of 0.13, the conventional value (arXiv:cond-mat/9604124), which we take at the phonons' root mean square energy", "program": "dft", "known_error": "In our tests on 39 superconductors it gave 0.3 to 5.5 times the measured transition temperature, and typically 1.3 times, on 20 its λ was typically 1.5 times the value inferred from experiment, and a few metals that hardly superconduct, or don't, got transitions of up to 12 K."}, "notes": ["The mesh of phonons stands for a supercell 11 Å wide. The electrons' smearing of 0.4 eV, with which the phonons were calculated, can hide a weak charge-density wave. For the sums over the Fermi surface, the phonons and their coupling were interpolated onto a much denser mesh.", "A transition temperature of zero means that none was found down to 0.1 K."], "caution": "Some of these results are doubtful; see the notes after them.", "values": {"electron_phonon_coupling_lambda": 0.21, "lambda_by_the_element_that_moves": {"Ni": 0.04, "Pd": 0.08, "Zn": 0.09}, "three_lowest_branches_share_of_lambda_percent": 43, "most_strongly_coupled_share_of_the_zone_that_gives_half_of_lambda_percent": 35, "superconducting_temperature_K": 0.0, "superconducting_temperature_at_other_mu_star_K": {"0.10": 0, "0.16": 0}, "superconducting_temperature_anisotropic_K": 0.0, "sommerfeld_coefficient_with_phonon_enhancement_mJ_per_K2_per_mol_of_formula_units": 6.4, "states_of_both_spins_at_fermi_level_per_eV_per_atom": 0.37, "plasma_energy_eV": 6.5, "root_mean_square_fermi_speed_1e6_m_per_s": 0.75, "coupling_weighted_logarithmic_mean_phonon_energy_meV": 13, "coupling_weighted_root_mean_square_phonon_energy_meV": 17, "lambda_times_mean_square_phonon_energy_meV2": 59, "phonon_energy_below_which_half_of_lambda_lies_meV": 14, "highest_phonon_energy_meV": 30}, "structure": {"cell": {"a": 2.847, "c": 9.735}, "sites": [["Ni", "1a", 0, 0, 0], ["Pd", "2g", 0, 0, 0.325], ["Zn", "1d", 0.5, 0.5, 0.5], ["Zn", "2h", 0.5, 0.5, 0.1504]], "relaxed_in": "r²SCAN", "starting_structure": "a calculated one from the Alexandria database"}, "ground_state": {"method": "r²SCAN", "program": "dft", "energy_above_hull_meV_per_atom": 16, "magnetic_order": "none"}, "notes_on_the_results": {"notes": ["The values aren't for the structure given, but for the one to which it relaxes again in r²SCAN, where its volume is the same and its cell's proportions change by 3%.", "The density of states is averaged over much less than 0.1 eV, and a mean over that range differs from it.", "With an eighth of the points on the mesh for the Fermi surface, λ comes out 2% higher. The full mesh's density of states is within 3% of the converged one. The phonons' own mesh wasn't refined. At q = (0, 0, 0.5), q = (0.5, 0, 0.5) and q = (0.5, 0.5, 0.5) in the reciprocal axes of the cell that is given, where a distortion would double the primitive cell, the phonons are merely interpolated, so an instability there could be missed."]}, "run_times": {"this_property": ["r²SCAN single point, 2 runs (6 atoms): 4 s (128 k-points) and 16 s (1,152 k-points) on 4 vCPUs (Intel Xeon).", "r²SCAN relaxation (6 atoms, 486 k-points, 7 steps): 21 s on 4 vCPUs (Intel Xeon).", "r²SCAN DFPT electron–phonon coupling with its ground state, Boltzmann resistivity and Eliashberg equations (6 atoms, 432 k-points, 16-point q-mesh, 8,192-point fine k- and q-mesh): 18 min on 60 vCPUs (Intel Xeon).", "Together these used 18 vCPU-hours."]}}